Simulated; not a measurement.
{"title": "Selective deposition: a molecule's loss from a full layer of SiMe₃(NMe₂) [(dimethylamino)trimethylsilane] on methylated amorphous SiO₂ (a model of SiOCH), with 2.8 Si–CH₃ and 1.4 OH per nm², by NH₃ [ammonia]", "notation": "A star marks what is bound to the surface. Where an atom or a bond is called the face's, it may be the layer's.", "scope": "Only a few sorts of loss were searched, and “the by-product” is whatever leaves the layer. No other isomer of what leaves was searched.", "series": [{"series": "Selective deposition: a molecule's loss from a layer of SiMe₃(NMe₂) [(dimethylamino)trimethylsilane] on each surface, by NH₃ [ammonia]", "what_changes": "the surface"}, {"series": "Selective deposition: a molecule's loss from a layer of each inhibitor on methylated amorphous SiO₂ (a model of SiOCH), with 2.8 Si–CH₃ and 1.4 OH per nm², by NH₃ [ammonia]", "what_changes": "the inhibitor"}, {"series": "Selective deposition: a molecule's loss from a layer of SiMe₃(NMe₂) [(dimethylamino)trimethylsilane] on methylated amorphous SiO₂ (a model of SiOCH), with 2.8 Si–CH₃ and 1.4 OH per nm², by each co-reactant", "what_changes": "the co-reactant"}], "method": {"slab": "The slab was cut from a glass that the learned potential PET-MAD-S 1.6 quenched from the melt, and that r²SCAN+rVV10 relaxed to zero stress. Its lower part is held, and the cut bonds there are capped with H or OH. That potential chose which silanols to condense, and CH₃ then took the place of four of the six OH that were left. One OH lies in the open, and the other is sheltered, on a Si that also bears a CH₃. r²SCAN+rVV10 relaxed that, and found none of a learned potential's annealed forms lower. It carries a layer of SiC₃H₉ from SiMe₃(NMe₂), held by Si–O bonds, in place of some of the face's H (SiMe₃(NMe₂) + H* → SiC₃H₉* + C₂H₇N), with 1 in the cell, or 0.7 per nm². Learned potentials proposed that packing, and it's full by our own criterion. For each sort of loss up to three molecules were tried, from the half that the potential finds better held (or the nearest pairs, for a disulfide), and the easiest is given. A weaker one may go sooner, and the last ones later. For this record DFT relaxed all but the 34 held atoms of the slab's 121 (Si₃₀C₇H₂₈O₅₆), in a periodic cell of 12.05 by 12.04 Å at 91° (1.45 nm²) that is 30 Å high.", "dft": "Plane-wave PAW DFT, with a cutoff of 540 eV (around which the plane waves fade out), the Γ point alone, Gaussian smearing of 0.01 eV and a dipole correction. Each gas is one molecule in a box, at the same cutoff. Structures were converged on r²SCAN+rVV10's own forces, to 0.03 eV/Å unless a doubt says otherwise, by our optimiser, in which a learned potential only chooses the next point. Each energy is then a single point with a search for lower electronic states, magnetic ones included. The values in HSE06-D3(BJ), optB88-vdW, rev-vdW-DF2 and ωB97M-V are such single points on r²SCAN+rVV10's structures, and not those methods' own minima or saddles.", "search_for_poses": "The bound state is the lowest unreacted one that the searches for reactions met, so only places near the reacting sites were tried.", "search_for_reactions": "The sorts of reaction were chosen by rule, from the molecule's groups and the face's sites. Each was searched with the potential PET-MAD (PET-MAD-S 1.6, learned from r²SCAN without spin), with D3(BJ) added, from many docked starts at a few sites of each kind, by climbing from half-made bonds and by driving them. DFT followed the likeliest paths of the likeliest sorts, going by their tops and by how firmly their products are held. A product is its own path's, and a lower one may lie at another site. A saddle has a negative curvature in DFT, and was followed down on both sides. No barrier was searched for between the gas, the bound state and a path's own start. A lower path, or another reaction altogether, may exist.", "warnings": "The optimiser's points go through the program's interface for dynamics, which can warn of a trajectory's energy whenever the search jumps to an unrelated structure. A real change of electronic state at a given structure shows against its single point, and is then listed as a doubt.", "states": "All of these are r²SCAN+rVV10's, unless a key names another method. An atom's number is its place in the cell, and a bonded neighbour is any atom within about 1.3 times the sum of the covalent radii, which at a saddle can be a mere contact. Energies count from the surface before the step, with any arriving gas far away. An imaginary wavenumber is from DFT's curvature along a direction that the optimiser's model gave, so its size is a lower limit. A slab's gap and edges are those of the whole thin slab at its k-points, surface states and underside included, so they aren't the material's own. Where a molecule has no bound empty level, its LUMO is a state of its box. The dipole is the whole cell's, and is positive where its positive end is on top. Lists of vibrations hold the other atoms still, and so can give a smaller imaginary one. Positions are those of the molecule and the atoms that hold it, with the vacuum along +z."}, "known_errors": ["This method's transition states missed our check against measurements: r²SCAN+rVV10 put 18 of 19, mostly of small molecules on silicon and metals, lower against the gas than experiments do, and was off by 0.38 eV on average (76% of their mean size, or 3.7 decades in a rate at 250 °C), and rev-vdW-DF2 by 0.30 eV (59%). A second check judged r²SCAN+rVV10's mean errors by pass marks that we fixed beforehand. Its measurements are mostly of small molecules, and its desorptions mostly of weakly bound ones, near 200 K. The 55 free-energy barriers to desorption from metals were 22% off, mostly too high, which passes, but is no better than guessing one value for all (rev-vdW-DF2 was 30% off, mostly too low, and misses). Without Au and Ag r²SCAN+rVV10's error is 32%, which would miss. The 31 on bare oxides and graphite were 18% off, which passes (rev-vdW-DF2 was 29% off, and misses). The 20 prefactors of desorption were 1.5 decades off, mostly too high, which only just passes, but is no better than guessing one value for all. The 16 free-energy barriers to a first reaction on metals were 26% off, mostly too low, which misses (rev-vdW-DF2 was 26% off, mostly too low, and misses). The 14 free-energy barriers to a layer's decomposition on metals were 51% off, mostly too high, which misses, and is no better than guessing one value for all (rev-vdW-DF2 was 50% off, and misses). The worst was four times too high, in a perfect layer that left its fragments no free site, and 3 more layers gave no value. The 10 chances that a precursor reacts at a collision were 4.2 decades off, too high in 8, which misses, and is no better than guessing one value for all (rev-vdW-DF2 was 4.0 decades off, too high in 8, and misses). About half of those references are our estimates from the dose that saturates a face, whereas the calculation is for its best site. The 12 chances that H₂ or CH₄ reacts at a collision with a metal were 1.6 decades off, too high in 12, which passes (rev-vdW-DF2 was 1.0 decades off, too high in 10, and passes). The 43 full layers' densities were 27% off, which misses. On metals the outcome was right for 42 of 43 molecules that react on heating, and 18 of 27 that leave whole, which misses. Another 5 of its slowest cases hadn't ended. No rate was checked for a precursor of Mo, Ru or Hf, on a native oxide, or for any precursor on a layer.", "Outside the rates, energies are electronic ones, extrapolated to no smearing, with no zero-point, thermal or entropy terms and no spin–orbit coupling. They hold for this slab and coverage, and the slab's size wasn't varied for this case.", "The layer is one small, perfect patch, and its neighbours' rearranging adds noise to every energy. A molecule beside a gap, a step or an earlier loss may go much sooner. One that has made further bonds to the face or to its neighbours, which this layer leaves out, may go much later.", "These are calculated steps on ideal slabs, and no forecast of whether or where a film grows, even where the methods agree. A rule that we built on such steps called 22 of 50 published cases of selective deposition rightly (44%), where always saying “no selectivity” gets 25.", "The SiOCH slab may not be in its lowest form. "], "doubts": ["This is one patch of 1.5 nm² of one glass, whose sites differ from each other and from other patches'. It has strained small rings, and hollows about 5 Å deep. Its methyls are all on top, where a real low-k film also has them inside, and often pores."], "binding": {"value": {"quantity": "adsorption energy, which is negative where it binds. With its sign turned it's the barrier to desorption, if none lies in the way of adsorption", "eV": {"r²SCAN+rVV10": -0.36, "HSE06-D3(BJ)": -0.37, "optB88-vdW": -0.43, "rev-vdW-DF2": -0.36, "ωB97M-V": -0.36}, "agreement": "The slab's 5 methods with dispersion agree on the sign, and span 0.07 eV, or 19% of r²SCAN+rVV10's value."}, "held_by": "no bond or hydrogen bond, going by distances", "shortest_distances_Å": {"its H to the face's O": 2.54}, "states": {"the surface alone": {"bonded_neighbours_Å": {"O56": "Si62 1.64, Si41 1.64", "O77": "Si69 1.61, Si74 1.62"}, "bader_charges_e": {"O56": -1.68, "O77": -1.68}, "gap_eV": {"r²SCAN+rVV10": 5.8, "HSE06-D3(BJ)": 6.67}, "band_edges_from_the_vacuum_eV": {"r²SCAN+rVV10": {"highest_filled": -7.05, "lowest_empty": -1.25}, "HSE06-D3(BJ)": {"highest_filled": -7.72, "lowest_empty": -1.04}}, "dipole_e_Å": 0.0}, "the free molecule": {"bonded_neighbours_Å": {"N122": "H124 1.01, H123 1.01, H125 1.01", "H123": "N122 1.01", "H125": "N122 1.01"}, "bader_charges_e": {"N122": -1.05, "H123": 0.35, "H125": 0.35}, "homo_lumo_gap_eV": {"r²SCAN+rVV10": 6.23, "HSE06-D3(BJ)": 6.76}}, "the bound molecule": {"bonded_neighbours_Å": {"O56": "Si62 1.64, Si41 1.64", "O77": "Si69 1.61, Si74 1.62", "N122": "H123 1.01, H124 1.02, H125 1.02", "H123": "N122 1.01", "H125": "N122 1.02"}, "bader_charges_e": {"O56": -1.68, "O77": -1.68, "N122": -1.08, "H123": 0.36, "H125": 0.36, "sum over the atoms from the gas": 0.01}, "gap_eV": {"r²SCAN+rVV10": 4.9, "HSE06-D3(BJ)": 5.92}, "dipole_e_Å": -0.08}}, "vibrations": {"method": "r²SCAN+rVV10, harmonic, with imaginary wavenumbers written as negative", "moving_atoms": "H3N", "zero_point_energy_less_the_reactants_eV": 0.05, "wavenumbers_per_cm": [3576, 3560, 3446, 1666, 1655, 1096, 270, 231, 131, 115, 67, 35]}, "positions_Å": "Si41 13.34 3.32 11.66; O56 13.73 4.57 12.65; Si62 13.20 6.13 12.75; Si69 18.20 -0.78 14.41; Si74 19.44 1.88 14.92; O77 18.27 0.75 14.92; N122 16.27 3.44 14.57; H123 15.29 3.59 14.40; H124 16.75 3.72 13.72; H125 16.40 2.43 14.62"}, "reactions": [{"sort": "the group's removal with the co-reactant", "equation": "C₃H₉Si* + NH₃ → C₃H₁₁NSi + H*", "reacting_bonds": {"where_the_path's_search_began": "with its hydrogen going to an O atom bonded to two Si, for the first molecule that was tried", "bonds_to_form": ["Si109–N122", "H123–O106"], "bonds_to_break": ["N122–H123", "Si109–O106"]}, "outcome": "One saddle was found on the path.", "values": [{"quantity": "barrier, from the bound molecule to the highest saddle", "eV": {"r²SCAN+rVV10": 1.39, "HSE06-D3(BJ)": 1.47, "optB88-vdW": 1.39, "rev-vdW-DF2": 1.33, "ωB97M-V": 1.42}, "agreement": "The slab's 5 methods with dispersion span 0.14 eV, or 10% of r²SCAN+rVV10's value."}, {"quantity": "energy of the highest saddle, from the reactants apart", "eV": {"r²SCAN+rVV10": 1.03, "HSE06-D3(BJ)": 1.1, "optB88-vdW": 0.95, "rev-vdW-DF2": 0.97, "ωB97M-V": 1.06}, "agreement": "The slab's 5 methods with dispersion agree on the sign, and span 0.15 eV, or 15% of r²SCAN+rVV10's value."}, {"quantity": "reaction energy with all the products on the surface, from the reactants apart", "eV": {"r²SCAN+rVV10": 0.14, "HSE06-D3(BJ)": 0.15, "optB88-vdW": 0.12, "rev-vdW-DF2": 0.13, "ωB97M-V": 0.21}, "agreement": "The slab's 5 methods with dispersion agree on the sign, and span 0.09 eV, or 64% of r²SCAN+rVV10's value."}, {"quantity": "reaction energy with the by-product in the gas, from the reactants apart", "eV": {"r²SCAN+rVV10": 1.0, "HSE06-D3(BJ)": 1.1, "optB88-vdW": 1.12, "rev-vdW-DF2": 0.96, "ωB97M-V": 1.04}, "agreement": "The slab's 5 methods with dispersion agree on the sign, and span 0.16 eV, or 16% of r²SCAN+rVV10's value."}, {"quantity": "desorption energy of the by-product, which includes the surface's relaxation afterwards, with no barrier searched for", "eV": {"r²SCAN+rVV10": 0.86, "HSE06-D3(BJ)": 0.95, "optB88-vdW": 1.0, "rev-vdW-DF2": 0.83, "ωB97M-V": 0.83}, "agreement": "The slab's 5 methods with dispersion agree on the sign, and span 0.17 eV, or 20% of r²SCAN+rVV10's value."}], "states": [{"state": "the path's start", "is": "a minimum", "energy_eV": -0.32, "lengths_Å": {"Si109–N122": 3.9, "H123–O106": 2.34, "N122–H123": 1.02, "Si109–O106": 1.67}}, {"state": "the saddle", "is": "a saddle", "energy_eV": 1.03, "lengths_Å": {"Si109–N122": 1.9, "H123–O106": 1.83, "N122–H123": 1.03, "Si109–O106": 2.32}, "angles_deg": {"H123–N122–Si109": 101, "O106–Si109–N122": 71, "N122–H123–O106": 118, "Si109–O106–H123": 67}, "imaginary_wavenumber_per_cm": 120, "bonded_neighbours_Å": {"O106": "Si71 1.56", "Si109": "C118 1.86, C114 1.86, C110 1.89, N122 1.90", "N122": "H124 1.02, H125 1.02, H123 1.03, Si109 1.90", "H123": "N122 1.03"}, "bader_charges_e": {"O106": -1.61, "Si109": 2.99, "N122": -1.34, "H123": 0.5}, "gap_eV": {"r²SCAN+rVV10": 4.92, "HSE06-D3(BJ)": 5.85}, "dipole_e_Å": 0.0}, {"state": "the path's end", "is": "a minimum", "energy_eV": 0.14, "lengths_Å": {"Si109–N122": 1.77, "H123–O106": 1.01, "N122–H123": 1.71, "Si109–O106": 3.52}, "bonded_neighbours_Å": {"O106": "H123 1.01, Si71 1.60", "Si109": "N122 1.77, C118 1.86, C114 1.86, C110 1.87", "N122": "H124 1.01, H125 1.02, Si109 1.77", "H123": "O106 1.01"}, "bader_charges_e": {"O106": -1.51, "Si109": 3.01, "N122": -1.52, "H123": 0.63}, "gap_eV": {"r²SCAN+rVV10": 5.25, "HSE06-D3(BJ)": 6.13}, "dipole_e_Å": -0.09}, {"state": "the surface after the step", "is": "a minimum", "lengths_Å": {"H123–O106": 0.96}, "bonded_neighbours_Å": {"O106": "H123 0.96, Si71 1.62", "H123": "O106 0.96"}, "bader_charges_e": {"O106": -1.43, "H123": 0.61}, "gap_eV": {"r²SCAN+rVV10": 6.3, "HSE06-D3(BJ)": 7.33}, "band_edges_from_the_vacuum_eV": {"r²SCAN+rVV10": {"highest_filled": -7.72, "lowest_empty": -1.43}, "HSE06-D3(BJ)": {"highest_filled": -8.56, "lowest_empty": -1.24}}, "dipole_e_Å": -0.13}, {"state": "the leaving gas", "is": "a molecule of SiC₃H₁₁N", "lengths_Å": {"Si109–N122": 1.73}, "bonded_neighbours_Å": {"Si109": "N122 1.73, C110 1.87, C118 1.87, C114 1.88", "N122": "H125 1.01, H124 1.01, Si109 1.73"}, "bader_charges_e": {"Si109": 3.02, "N122": -1.55}, "homo_lumo_gap_eV": {"r²SCAN+rVV10": 5.63, "HSE06-D3(BJ)": 6.01}}], "vibrations_at_its_top": {"method": "r²SCAN+rVV10, harmonic, with imaginary wavenumbers written as negative", "moving_atoms": "C3H12NO2Si", "zero_point_energy_less_the_reactants_eV": 0.13, "wavenumbers_per_cm": [3522, 3413, 3222, 3141, 3138, 3112, 3091, 3082, 3071, 3033, 3022, 2995, 1651, 1590, 1461, 1455, 1448, 1444, 1440, 1439, 1281, 1272, 1270, 1255, 956, 934, 898, 864, 846, 827, 809, 741, 720, 699, 680, 674, 625, 527, 393, 360, 336, 326, 271, 260, 241, 228, 217, 207, 188, 166, 132, 114, 84, 63, 44, 20, -135]}, "positions_Å": {"the saddle": "Si71 10.37 0.76 14.60; O106 11.29 0.99 15.83; Si109 13.08 0.48 17.23; C110 14.79 0.20 17.97; H111 14.70 -0.29 18.95; H112 15.41 -0.45 17.35; H113 15.35 1.13 18.14; C114 12.29 1.77 18.31; H115 12.62 1.65 19.35; H116 11.20 1.72 18.26; H117 12.58 2.77 17.99; C118 12.35 -1.22 17.06; H119 12.16 -1.48 16.02; H120 11.37 -1.23 17.55; H121 12.98 -1.99 17.51; N122 13.75 1.31 15.66; H123 12.89 1.66 15.22; H124 14.42 2.05 15.85; H125 14.21 0.66 15.01", "the surface after the step": "Si71 10.31 0.69 14.51; O106 11.12 0.88 15.89; H123 11.93 0.39 16.02"}}], "rates": {"about": "Rates are by transition-state theory, from each named method's energies on r²SCAN+rVV10's structures, with a value for each temperature. The spread is the range of the methods' logarithms. rev-vdW-DF2 and optB88-vdW are close kin, so their agreement shows little. Gases are ideal, with their translation, rigid rotation, symmetry number and spin. Calculated vibrations are r²SCAN+rVV10's harmonic ones, of the whole molecule and of the surface's light atoms that it engages. A small imaginary one counts as real, and any under 50 cm⁻¹ is raised to that. Every site is taken to cover 0.2 nm², to match the calculated one, to ignore its neighbours and to trap each molecule that strikes it while it's empty. Desorption follows from that by detailed balance. “At once” marks a constant over kT/h, about 10¹³ s⁻¹, where this theory fails and no spread is given. A reaction's rate is how fast an unreacted site is converted for good, if that were its only reaction. A layer's group that leaves as a molecule counts as lost only once it's in the gas. The rate includes the wait for a molecule, so it can't exceed the collisions, and methods that all reach that limit may still differ on the barrier. Tunnelling, other conformers and a weakly bound molecule's free gliding are left out, so the spread isn't the whole error. These are single steps on an ideal face, and not rates of growth.", "celsius": [150, 250, 350, 450], "gas_pressure_Pa": 10, "log10_collisions_with_a_site_per_second": [4.8, 4.7, 4.7, 4.7], "the_whole_molecule": {"vibrations": "calculated", "entropy_of_adsorption_J_per_mol_K_at_250_C_and_1_bar": -106, "desorption": {"log10_prefactor_per_second_at_250_C": 14.1, "arrhenius_activation_energy_eV_at_250_C": {"r²SCAN+rVV10": 0.25, "rev-vdW-DF2": 0.24, "optB88-vdW": 0.32, "HSE06-D3(BJ)": 0.25, "ωB97M-V": 0.25}, "log10_rate_constant_per_second": {"r²SCAN+rVV10": [11.1, 11.7, 12.0, 12.3], "rev-vdW-DF2": [11.1, 11.7, 12.1, 12.3], "optB88-vdW": [10.2, 11.0, 11.5, 11.8], "HSE06-D3(BJ)": [11.0, 11.6, 12.0, 12.2], "ωB97M-V": [11.1, 11.7, 12.0, 12.3], "spread": [0.9, 0.7, 0.6, 0.5]}}, "log10_share_of_sites_taken_if_it_did_not_react": {"r²SCAN+rVV10": [-6.3, -6.9, -7.3, -7.6], "rev-vdW-DF2": [-6.3, -7.0, -7.4, -7.6], "optB88-vdW": [-5.4, -6.2, -6.7, -7.1], "HSE06-D3(BJ)": [-6.2, -6.9, -7.3, -7.6], "ωB97M-V": [-6.3, -6.9, -7.3, -7.6], "spread": [0.9, 0.8, 0.7, 0.5]}}, "reactions": [{"equation": "C₃H₉Si* + NH₃ → C₃H₁₁NSi + H*", "vibrations": "calculated", "over_its_transition_state_from_the_bound_molecule": {"log10_prefactor_per_second_at_250_C": 9.8, "arrhenius_activation_energy_eV_at_250_C": {"r²SCAN+rVV10": 1.4, "rev-vdW-DF2": 1.34, "optB88-vdW": 1.4, "HSE06-D3(BJ)": 1.48, "ωB97M-V": 1.43}, "log10_rate_constant_per_second": {"r²SCAN+rVV10": [-6.8, -3.6, -1.5, 0.1], "rev-vdW-DF2": [-6.2, -3.1, -1.0, 0.5], "optB88-vdW": [-6.8, -3.6, -1.5, 0.1], "HSE06-D3(BJ)": [-7.7, -4.4, -2.1, -0.5], "ωB97M-V": [-7.2, -3.9, -1.7, -0.1], "spread": [1.5, 1.3, 1.1, 1.0]}}, "log10_reverse_rate_constant_per_second": {"r²SCAN+rVV10": [0.8, 2.9, 4.4, 5.4], "rev-vdW-DF2": [1.3, 3.3, 4.7, 5.7], "optB88-vdW": [1.5, 3.5, 4.8, 5.8], "HSE06-D3(BJ)": [0.1, 2.3, 3.9, 5.0], "ωB97M-V": [1.2, 3.3, 4.6, 5.7], "spread": [1.4, 1.2, 0.9, 0.8]}, "desorption_of_its_by_product": {"log10_prefactor_per_second_at_250_C": 17.9, "arrhenius_activation_energy_eV_at_250_C": {"r²SCAN+rVV10": 0.76, "rev-vdW-DF2": 0.73, "optB88-vdW": 0.9, "HSE06-D3(BJ)": 0.85, "ωB97M-V": 0.73}, "log10_rate_constant_per_second": {"r²SCAN+rVV10": [8.9, 10.7, 11.8, 12.6], "rev-vdW-DF2": [9.3, 10.9, 12.0, 12.8], "optB88-vdW": [7.2, 9.3, 10.7, 11.6], "HSE06-D3(BJ)": [7.8, 9.8, 11.1, 12.0], "ωB97M-V": [9.2, 10.9, 12.0, 12.8], "spread": [2.1, 1.6, 1.3, 1.2]}}, "log10_chance_that_a_colliding_molecule_reacts_before_it_leaves": {"r²SCAN+rVV10": [-17.9, -15.3, -13.5, -12.2], "rev-vdW-DF2": [-17.3, -14.8, -13.1, -11.8], "optB88-vdW": [-17.0, -14.6, -12.9, -11.7], "HSE06-D3(BJ)": [-18.8, -16.0, -14.1, -12.7], "ωB97M-V": [-18.3, -15.6, -13.8, -12.4], "spread": [1.8, 1.4, 1.2, 1.0]}, "log10_rate_per_site_per_second": {"r²SCAN+rVV10": [-13.1, -10.6, -8.8, -7.5], "rev-vdW-DF2": [-12.5, -10.1, -8.4, -7.2], "optB88-vdW": [-12.2, -9.8, -8.2, -7.0], "HSE06-D3(BJ)": [-14.0, -11.2, -9.4, -8.0], "ωB97M-V": [-13.5, -10.9, -9.1, -7.8], "spread": [1.8, 1.4, 1.2, 1.0]}}]}, "run_times": ["r²SCAN+rVV10 relaxation, with the learned potential PET-MAD choosing the steps, 6 runs (109 to 125 atoms): 44 to 101 s each on 16 vCPUs (AMD EPYC, Intel Xeon).", "r²SCAN+rVV10 single point, with a search for lower electronic states, 9 runs (109 to 125 atoms): 48 to 98 s each on 16 vCPUs (AMD EPYC).", "r²SCAN+rVV10 relaxation of a molecule in the DFT code, with the learned potential PET-MAD choosing the steps, 2 runs (4 to 16 atoms): 15 to 22 s each on 8 vCPUs (AMD EPYC).", "r²SCAN+rVV10 single point of a molecule in the DFT code, with a search for lower electronic states, 2 runs (4 to 16 atoms): 16 to 32 s each on 8 vCPUs (AMD EPYC).", "search for the step's paths with the learned potential PET-MAD and D3(BJ) (125 atoms): 8,865 s on 32 vCPUs (AMD EPYC).", "r²SCAN+rVV10 search for saddles and their ends in the DFT code, with the learned potential PET-MAD choosing the steps (125 atoms): 553 s on 16 vCPUs (AMD EPYC).", "anneals by molecular dynamics, and relaxations with a learned potential, and not DFT (109 atoms): 11 s on one shared H100.", "rev-vdW-DF2 single point of a molecule in the DFT code, with a search for lower electronic states, 2 runs (4 to 16 atoms): 9 to 28 s each on 8 vCPUs (AMD EPYC).", "optB88-vdW single point of a molecule in the DFT code, with a search for lower electronic states, 2 runs (4 to 16 atoms): 11 to 30 s each on 8 vCPUs (AMD EPYC).", "HSE06-D3(BJ) single point of a molecule in the DFT code, with a search for lower electronic states, 2 runs (4 to 16 atoms): 10 to 30 s each on 8 vCPUs (AMD EPYC).", "ωB97M-V single point of a molecule in the DFT code, with a search for lower electronic states, 2 runs (4 to 16 atoms): 28 to 89 s each on 8 vCPUs (AMD EPYC).", "rev-vdW-DF2 single point, with a search for lower electronic states (121 atoms): 57 s on 16 vCPUs (AMD EPYC).", "optB88-vdW single point, with a search for lower electronic states (121 atoms): 47 s on 16 vCPUs (AMD EPYC).", "HSE06-D3(BJ) single point, with a search for lower electronic states (121 atoms): 16 s on one H200.", "ωB97M-V single point, with a search for lower electronic states (121 atoms): 38 s on one H200.", "rev-vdW-DF2 single points on 4 structures in the DFT code, with a search for lower electronic states (125 atoms): 196 s on 16 vCPUs (AMD EPYC).", "optB88-vdW single points on 4 structures in the DFT code, with a search for lower electronic states (125 atoms): 160 s on 16 vCPUs (AMD EPYC).", "HSE06-D3(BJ) single points on 4 structures in the DFT code, with a search for lower electronic states (125 atoms): 48 s on one H200.", "ωB97M-V single points on 4 structures in the DFT code, with a search for lower electronic states (125 atoms): 96 s on one H200.", "r²SCAN+rVV10 force constants by finite differences in the DFT code, 9 runs (109 to 125 atoms): 191 to 1,416 s each on 16 vCPUs (AMD EPYC, Intel Xeon).", "r²SCAN+rVV10 force constants by finite differences in the DFT code, 2 runs (4 to 16 atoms): 62 to 580 s each on 8 vCPUs (AMD EPYC)."]}